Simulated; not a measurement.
{"formula": "ScCuZn3", "space_group": "P2_1/m", "property": "Bader charges", "method": {"name": "r²SCAN, with Bader's analysis of the density", "program": "our DFT code", "known_error": "In our tests on over 100 crystals, our DFT code's and VASP's mean charges of an element differed by 0.01 e in the median, and by about 0.3 e at most, in perchlorates, where our DFT code's match a calculation with all the electrons."}, "notes": ["Sites are numbered by element in the order of the structure's list, and are given only where an element's atoms differ by 0.05 e or more.", "A Bader charge is not an oxidation state: in a salt it's usually smaller, and in an alloy it also counts how the atoms share the space.", "Our own script averages the atoms' charges, and gives any maximum of the density on a bond between two like atoms of a non-metal or metalloid to those atoms.", "Electrons between the atoms, as in an electride, count as an atom's unless the density has a maximum there."], "caution": "The crystal's structure or ground state is in some doubt; see the notes after the results.", "values": {"mean_charges_e": {"Sc": 1.53, "Cu": -0.35, "Zn": -0.39}, "charges_of_unlike_sites_e": {"Zn1": -0.37, "Zn2": -0.34, "Zn3": -0.47}, "mean_basin_volumes_Å3": {"Sc": 11.8, "Cu": 15.1, "Zn": 16.4}}, "structure": {"cell": {"a": 6.663, "b": 4.132, "c": 5.822, "beta": 108.15}, "sites": [["Sc", "2e", 0.2097, 0.25, 0.1708], ["Cu", "2e", 0.4431, 0.25, 0.8115], ["Zn", "2e", 0.03, 0.25, 0.6438], ["Zn", "2e", 0.6233, 0.25, 0.4932], ["Zn", "2e", 0.7739, 0.25, 0.1571]], "relaxed_in": "r²SCAN", "starting_structure": "a calculated one from the Alexandria database"}, "ground_state": {"method": "r²SCAN", "program": "our DFT code", "energy_above_hull_meV_per_atom": 57, "magnetic_order": "none"}, "notes_on_the_results": {"notes": ["The remaining notes are on the crystal's structure and ground state.", "The crystal's relaxation moved far from the starting structure."]}, "run_times": {"this_property": ["Our DFT code, r²SCAN single point with Bader charges (10 atoms, 588 k-points): 15 s on 16 vCPUs (AMD EPYC)."]}}